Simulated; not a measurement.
{"formula": "CsPtTeO6", "space_group": "P312", "property": "relaxed structure and formation energy", "method": {"name": "r²SCAN", "program": "dft", "known_error": "On oxides and halides in our tests, it missed measured formation enthalpies by 0.07 eV per atom and volumes by 1% on average. Its competing phases and elements may have used any of our builds. Put on one zero, their energies agreed within 0.13 meV per atom in nine of ten, but about one magnetic run in fifty ended in another state."}, "notes": ["A learned potential took the relaxation's first steps, and DFT finished it. No distortion of lower symmetry was looked for, except any that an order of spins or orbitals brings, so the crystal may be unstable against one.", "The values with spin–orbit coupling rest on a further run, with no atom moved and the spins started along c. All the others leave it out.", "The hull is built from a list of measured and predicted phases of these elements, in the same method. Most of those were relaxed by a learned potential and then loosely by DFT, which in a few left the potential's cell as it was.", "In our tests the cohesive energies of 22 transition metals missed by 0.4 eV per atom on average, and a compound carries its elements' errors in proportion.", "The formation energy is relative to bcc Cs, fcc Pt, trigonal Te and O₂ molecules.", "Our list of phases has no other structure of this formula, so none was compared.", "Its two gaps alone don't show whether spin–orbit coupling has inverted the bands.", "Without a U, r²SCAN can turn an insulating oxide or halide with moments into a metal.", "r²SCAN can give a metal moments that are too large, or that the real one lacks, and can choose the wrong order."], "caution": "Some of these results are doubtful; see the notes after them.", "values": {"formation_energy_eV_per_atom": -1.033, "energy_above_hull_meV_per_atom": 49, "cohesive_energy_eV_per_atom": 3.89, "band_gap_eV": 0.0, "states_at_fermi_level_per_eV_per_atom": 0.09, "unenhanced_sommerfeld_coefficient_mJ_per_K2_per_mol_of_atoms": 0.22, "density_g_per_cm3": 5.66, "volume_Å3_per_atom": 17.98, "magnetic_order": "ferromagnetic", "kind_of_order_is_decided_in_this_method": false, "net_moment_μB_per_formula_unit": 1.0, "formation_energy_with_spin_orbit_eV_per_atom": -1.041, "band_gap_with_spin_orbit_eV": 0.12, "dimensions_of_bonding": 3, "is_polar": false, "nearest_neighbours_Å": {"Te–O": 1.95, "Pt–O": 1.98, "Cs–O": 3.06}, "neighbours": {"Cs": "6 O at 3.06 Å", "Pt": "6 O at 1.98 Å [PtO₆ octahedron, angles 79 to 97°]", "Te": "6 O at 1.95 Å [TeO₆ octahedron, angles 81 to 97°]", "O": "1 Te at 1.95 Å, 1 Pt at 1.98 Å (Te–O–Pt 100°) and 1 Cs at 3.06 Å"}, "lowest_mixture_of_other_formulas": [{"formula": "Cs2PtTe3O12", "space_group": "R-3m", "share_of_atoms": 0.5, "formation_energy_eV_per_atom": -1.238, "structure_is_from": "our own calculations"}, {"formula": "Cs2PtTeO6", "space_group": "P-3m1", "share_of_atoms": 0.278, "formation_energy_eV_per_atom": -1.287, "structure_is_by_analogy": true}, {"formula": "PtO2", "space_group": "Pnnm", "share_of_atoms": 0.167, "formation_energy_eV_per_atom": -0.625, "structure_is_from": "the Materials Project"}, {"formula": "O2", "space_group": "C2/m", "share_of_atoms": 0.056, "formation_energy_eV_per_atom": -0.028, "structure_is_from": "the Materials Project"}], "energy_above_that_mixture_meV_per_atom": 49}, "structure": {"cell": {"a": 5.219, "c": 6.857}, "sites": [["Cs", "1a", 0, 0, 0], ["Pt", "1d", "1/3", "2/3", 0.5], ["Te", "1f", "2/3", "1/3", 0.5], ["O", "6l", 0.3793, 0.0047, 0.6589]], "relaxed_in": "r²SCAN", "before_relaxation": {"source": "a calculated one from the Alexandria database", "space_group": "P312", "cell": {"a": 5.297, "c": 6.901}, "sites": [["Cs", "1a", 0, 0, 0], ["Pt", "1d", "1/3", "2/3", 0.5], ["Te", "1f", "2/3", "1/3", 0.5], ["O", "6l", 0.3803, 0.0047, 0.6608]]}}, "notes_on_the_results": {"notes": ["The states at the Fermi level are averaged over about 0.1 eV. Its bands overlap so little that this average may be what gives it most of them, so they and the Sommerfeld coefficient are only rough.", "Through its 6 O, Pt shares edges with 3 Te. Through its 6 O, Te shares edges with 3 Pt. That count leaves out Cs.", "The relaxed crystal is itself among the listed phases, one from Alexandria.", "The magnetic order is undecided, since the lowest states are too close to rank with confidence.", "A distortion to a lower symmetry strains the crystal by up to 1.8% and shifts atoms by up to 0.04 Å, which is averaged out in the structure that is given. Before that averaging, Pt has 6 O (2 at 1.95, 2 at 2.00 and 2 at 2.01 Å).", "Any gap is under 0.05 eV, as the valence and conduction bands touch or nearly do."]}, "run_times": {"relaxation_and_ground_state": ["The learned potential PET-MAD, first guess at the structure, which DFT may not use (9 atoms): 10 s on 4 vCPUs (AMD EPYC).", "r²SCAN single point, 12 runs: from 9 s (9 atoms, 245 k-points, light settings) to 42 s (9 atoms, 192 k-points, spin-polarised, light settings) on 4 vCPUs (Intel Xeon), summing to 5.5 min.", "r²SCAN single point, 10 runs (spin-polarised): from 7 s (18 atoms, 96 k-points, light settings) to 35 s (36 atoms, 48 k-points, light settings) on 16 vCPUs, summing to 3.8 min.", "r²SCAN relaxation, 3 runs (9 atoms, spin-polarised): from 12 s (294 k-points, 6 steps) to 67 s (245 k-points, 12 steps) on 16 vCPUs, summing to 2.3 min.", "r²SCAN single point with band energies, 4 runs (9 atoms, 600 k-points, spin-polarised): from 20 s (bands at 12 k-points) to 52 s (bands at 387 k-points) on 16 vCPUs (Intel Xeon), summing to 2.4 min.", "r²SCAN single point with density of states (9 atoms, 144 k-points, 1,152-point k-mesh for the density of states, spin-polarised): 59 s on 16 vCPUs (Intel Xeon).", "r²SCAN+SOC single point with density of states (9 atoms, 144 k-points, 1,152-point k-mesh for the density of states): 3.2 min on 16 vCPUs (AMD EPYC).", "r²SCAN+SOC single point with band energies, 2 runs (9 atoms, 144 k-points): 25 s (bands at 19 k-points) and 63 s (with a search for the band edges over many further k-points) on 16 vCPUs (Intel Xeon).", "Together these used 4.2 vCPU-hours."]}}